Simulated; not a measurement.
{"formula": "CsCaInO3", "space_group": "Cmcm", "property": "band gap", "method": {"name": "HSE06, without phonons or spin–orbit coupling, but for the values that name the coupling", "program": "dft", "known_error": "In our tests on 31 oxides and halides of Zn, Cd, Ga, In, Ge, Sn or Sb, HSE06's gap was nearly always narrower than the measured one, by 0.55 eV on average."}, "notes": ["Coordinates of k are in the reciprocal axes of the conventional cell."], "values": {"band_gap_eV": 3.67, "gap_type": "direct", "valence_top_at": "Γ", "conduction_bottom_at": "Γ", "least_direct_gap_eV": 3.67, "band_gap_with_spin_orbit_eV": 3.62}, "structure": {"cell": {"a": 6.051, "b": 11.569, "c": 6.027}, "sites": [["Cs", "4c", 0, 0.2468, 0.25], ["Ca", "4c", 0, 0.9266, 0.25], ["In", "4c", 0, 0.5606, 0.25], ["O", "4c", 0, 0.737, 0.25], ["O", "8e", 0.2635, 0, 0]], "relaxed_in": "r²SCAN", "starting_structure": "a calculated one from the Alexandria database"}, "ground_state": {"method": "r²SCAN", "program": "dft", "energy_above_hull_meV_per_atom": 2, "band_gap_eV": 2.75, "magnetic_order": "none"}, "notes_on_the_results": {"notes": ["The valence bands are as high at the zone-boundary point k = (0, 1, 0), to within 0.01 eV.", "The gap with spin–orbit coupling is HSE06's, less the 0.05 eV that the coupling takes from the gap in r²SCAN on this structure."]}, "run_times": {"this_property": ["HSE06 single point with band energies (12 atoms, 48 k-points, bands at 3 k-points): 20 s on 16 vCPUs (Intel Xeon).", "r²SCAN+SOC single point with band energies (12 atoms, 48 k-points, with a search for the band edges over many further k-points): 18 s on 16 vCPUs (Intel Xeon).", "Together these used 10 vCPU-minutes.", "Of these, the runs added for a study of the band edges with spin–orbit coupling (methods run: r²SCAN+SOC) used 4.8 vCPU-minutes.", "A calculation may also rest on runs that weren't added for it."]}}